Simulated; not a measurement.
{"material": "Mo₃S₄ on SiGe(110)", "family": "metallic compounds on silicon and germanium", "design": {"semiconductor": "SiGe", "face": "(110)", "contact": "Mo3S4"}, "name": "Mo₃S₄ on SiGe(110)", "semiconductor": "SiGe", "semiconductor_face": "(110)", "contact": "Mo3S4", "contact_structure": "relaxed from COD 1539033", "contact_space_group": "R-3", "spin": "none, so any magnetic order is left out", "terminating_element": null, "segregated_element": null, "method": "Periodic cells of alternating semiconductor and contact, each with two interfaces and its own orientation of the contact, which takes the strain. The learned potential PET-MAD chose each cell's endings and arrangement. Our DFT code then relaxed all but the semiconductor's middle in r²SCAN (PAW, 480 eV). A barrier joins r²SCAN's Fermi level to the bulk's HSE06 band edges through the electrostatic potential in that middle, with spin–orbit coupling in the valence edge. It and the interface energy are means of the cell's two interfaces. The interface energy is against the bulk semiconductor and the strained contact, whose strain energy is the learned potential's, at the chemical potentials given, which are in the middle of any range that is left free, and against the pure element for any added atoms. That with no reservoir has each cell at the potentials that favour it least, of those that the two crystals allow. A relaxation has settled once its forces are under 0.12 eV/Å and the next step promises under 0.03 eV, or once they are under 0.35 eV/Å and two steps have gained under 0.03 eV.", "check_against_measurements": {"summary": "This method failed its comparison with measurements on such contacts. Against published barriers of 12 compound contacts on Si and Ge, half of them sputtered nitrides and most with one reading, it was 0.30 eV off (root mean square). The difference between two contacts was 0.36 eV off, which is worse than the 0.26 eV of predicting none, and had the right sign in only 7 of 18 pairs that differ by 0.2 eV or more. Three of the nitrides, including the worst miss, had an amorphous layer at the interface, which the calculation lacks, but it fails without them too. SiGe and interface energies are unchecked. So these values are this method's, and aren't known to be a real contact's.", "properties": {}}, "notes": ["every interface is clean and at 0 K; the search lets the outer 3 to 4 Å of each crystal mix, which for a reactive metal can take up most or all of the contact, as that may be only 11 Å thick", "the search is short and can miss the lowest arrangement, and the barriers have no image lowering or band bending", "the k-mesh is shifted to leave out the zone's centre, so states at a band's very edge aren't sampled; a negative barrier means that the Fermi level lies in the band, and its size is rough", "VASP supplied the band edges' small steps from the k-mesh to the true extrema, and the spin–orbit shift", "SiGe is an ordered crystal, which stands for the alloy with equal parts"], "caution": "Some of these results are doubtful; see the notes after them.", "electron_barrier_eV": 0.55, "hole_barrier_eV": 0.48, "hse06_band_gap_eV": 1.03, "interface_energy_J_per_m2": 0.66, "interface_energy_with_no_reservoir_J_per_m2": 1.09, "values_are": "means over the cells", "cells_without_a_result": 0, "barrier_standard_error_eV": 0.21, "barrier_standard_error_is": "from these cells' scatter", "chemical_potentials_against_the_elements_eV": {"Si": 0.01, "Ge": 0.01, "Mo": -0.92, "S": -0.69}, "cells": [{"contact_face": "(01-12)", "contact_strains_percent": [5.0, 3.8], "area_angstrom2": 65.2, "formula": "Ge39Mo18S29Si39", "electron_barrier_eV": 0.35, "hole_barrier_eV": 0.69, "interface_energy_J_per_m2": 0.65, "rough_electron_barriers_at_the_semiconductors_upper_and_lower_faces_from_the_field_in_its_middle_eV": [-0.04, 0.73], "k_mesh": [4, 4, 1], "largest_force_eV_per_angstrom": 0.069, "relaxation_settled": true, "thickest_mixed_layer_angstrom": 0.7, "contact_atoms": 47, "contact_atoms_over_3.6_angstrom_from_the_semiconductors": 33, "structure_from_the_learned_potential": {"lattice_angstrom": [[3.921, 5.545, 0.0], [-7.841, 5.545, 0.0], [1.191, -1.678, 40.589]], "species": ["S", "Mo", "Mo", "S", "S", "Mo", "Mo", "S", "S", "S", "S", "Si", "Si", "Ge", "Si", "Ge", "Ge", "Si", "Ge", "Si", "Si", "Ge", "Ge", "Si", "Si", "Si", "Si", "Ge", "Ge", "Ge", "Si", "Si", "Si", "Ge", "Ge", "Ge", "Si", "Si", "Si", "Ge", "Ge", "Ge", "Si", "Si", "Si", "Ge", "Ge", "Ge", "Si", "Si", "Si", "Ge", "Ge", "Ge", "Si", "Si", "Si", "Ge", "Ge", "Ge", "Si", "Si", "Si", "Ge", "Ge", "Ge", "Si", "Si", "Si", "Ge", "Ge", "Ge", "Ge", "Si", "Ge", "Ge", "Si", "Si", "Ge", "Si", "Si", "Ge", "Ge", "Si", "Ge", "S", "Si", "Ge", "Si", "Ge", "S", "S", "S", "S", "Mo", "Mo", "S", "S", "Mo", "Mo", "S", "S", "Mo", "Mo", "S", "S", "S", "S", "Mo", "Mo", "S", "S", "Mo", "Mo", "S", "S", "Mo", "Mo", "S", "S", "S", "S", "Mo", "Mo", "S"], "cartesian_positions_angstrom": [[-1.226, 7.724, -16.373], [-4.57, 4.752, -16.074], [-3.51, 8.473, -15.737], [-6.892, 5.518, -15.39], [2.025, 3.395, -15.188], [-2.412, 6.039, -14.948], [-5.007, 6.844, -14.225], [-3.983, 4.729, -13.682], [-1.387, 1.595, -13.604], [-0.359, 5.582, -13.622], [-2.879, 7.78, -13.482], [-7.33, 6.157, -13.262], [-5.838, 8.308, -12.135], [-0.003, 4.213, -11.919], [-1.771, 2.631, -11.753], [-3.985, 9.936, -11.659], [-3.873, 3.805, -11.639], [-2.154, 8.436, -11.537], [-5.843, 7.04, -9.957], [-3.967, 5.492, -9.869], [0.035, 5.516, -9.875], [-1.988, 6.825, -9.792], [1.976, 6.92, -9.728], [-7.8, 5.645, -9.683], [-5.848, 8.321, -7.905], [-1.97, 8.27, -7.845], [-1.971, 2.812, -7.829], [0.022, 4.162, -7.88], [-3.955, 4.157, -7.857], [-3.891, 9.708, -7.806], [-3.936, 5.542, -5.889], [-7.83, 5.558, -5.866], [0.011, 5.534, -5.897], [-1.958, 6.909, -5.873], [-5.875, 6.953, -5.908], [1.963, 6.939, -5.884], [-1.96, 8.317, -3.921], [-5.881, 8.317, -3.921], [-1.96, 2.772, -3.921], [-3.921, 4.158, -3.921], [-3.921, 9.703, -3.921], [0.0, 4.158, -3.921], [-3.921, 5.545, -1.96], [0.0, 0.0, -1.96], [0.0, 5.545, -1.96], [-1.96, 6.931, -1.96], [-5.881, 6.931, -1.96], [1.96, 6.931, -1.96], [-1.96, 8.317, 0.0], [-5.881, 8.317, 0.0], [-1.96, 2.772, 0.0], [-3.921, 4.158, 0.0], [-3.921, 9.703, 0.0], [0.0, 4.158, 0.0], [-3.921, 5.545, 1.96], [-7.841, 5.545, 1.96], [0.0, 5.545, 1.96], [-1.96, 6.931, 1.96], [-5.881, 6.931, 1.96], [1.96, 6.931, 1.96], [-1.96, 8.317, 3.921], [1.96, 2.772, 3.921], [-1.96, 2.772, 3.921], [-3.921, 4.158, 3.921], [-3.921, 9.703, 3.921], [0.0, 4.158, 3.921], [-3.938, 5.546, 5.876], [-7.819, 5.559, 5.884], [-0.013, 5.52, 5.908], [-1.967, 6.914, 5.88], [-5.87, 6.961, 5.902], [1.951, 6.904, 5.856], [-3.96, 4.145, 7.823], [-1.997, 2.761, 7.788], [-3.87, 9.729, 7.858], [-0.026, 4.134, 7.894], [-5.85, 8.375, 7.867], [-1.971, 8.268, 7.862], [1.886, 6.775, 9.63], [-7.756, 5.687, 9.752], [-3.965, 5.521, 9.793], [-1.986, 6.82, 9.808], [-5.818, 7.09, 9.872], [-0.06, 5.37, 9.964], [-3.904, 3.754, 11.45], [-2.02, 2.458, 11.544], [-2.073, 8.237, 11.727], [-3.406, 10.228, 11.885], [1.548, 2.566, 12.059], [-0.303, 4.135, 12.145], [2.67, 4.082, 13.122], [-6.328, 6.306, 13.298], [-3.423, 4.22, 13.576], [-2.419, 7.404, 13.679], [-1.429, 5.285, 14.415], [-3.986, 5.965, 15.012], [-0.531, 3.229, 15.356], [0.363, 6.6, 15.51], [-2.884, 3.594, 15.858], [-1.878, 7.34, 16.148], [-5.19, 4.388, 16.426], [-4.25, 7.784, 16.576], [-0.864, 5.023, 16.976], [-3.379, 5.644, 17.572], [0.378, 1.076, 17.81], [-2.409, 3.469, 18.193], [1.227, 4.487, 18.211], [-1.479, 6.875, 18.47], [-5.594, 7.884, 18.723], [-0.254, 2.86, 19.337], [-4.674, 5.803, 19.694], [-3.798, 9.182, 19.851], [-7.042, 6.056, 20.115], [1.83, 4.396, 20.567], [-1.423, 1.261, 20.81], [-0.548, 4.658, 20.974], [-4.973, 7.602, 21.323], [0.354, 2.558, 21.932], [-3.825, 3.627, 22.22], [-6.44, 5.976, 22.484], [-2.82, 6.981, 22.505], [2.217, 3.819, 22.874], [-1.872, 4.796, 23.072], [-4.342, 5.471, 23.772], [-1.052, 2.616, 24.006]]}, "structure_relaxed_in_r2scan": {"lattice_angstrom": [[3.921, 5.545, 0.0], [-7.841, 5.545, 0.0], [1.26, -1.645, 40.649]], "species": ["S", "Mo", "Mo", "S", "S", "Mo", "Mo", "S", "S", "S", "S", "Si", "Si", "Ge", "Si", "Ge", "Ge", "Si", "Ge", "Si", "Si", "Ge", "Ge", "Si", "Si", "Si", "Si", "Ge", "Ge", "Ge", "Si", "Si", "Si", "Ge", "Ge", "Ge", "Si", "Si", "Si", "Ge", "Ge", "Ge", "Si", "Si", "Si", "Ge", "Ge", "Ge", "Si", "Si", "Si", "Ge", "Ge", "Ge", "Si", "Si", "Si", "Ge", "Ge", "Ge", "Si", "Si", "Si", "Ge", "Ge", "Ge", "Si", "Si", "Si", "Ge", "Ge", "Ge", "Ge", "Si", "Ge", "Ge", "Si", "Si", "Ge", "Si", "Si", "Ge", "Ge", "Si", "Ge", "S", "Si", "Ge", "Si", "Ge", "S", "S", "S", "S", "Mo", "Mo", "S", "S", "Mo", "Mo", "S", "S", "Mo", "Mo", "S", "S", "S", "S", "Mo", "Mo", "S", "S", "Mo", "Mo", "S", "S", "Mo", "Mo", "S", "S", "S", "S", "Mo", "Mo", "S"], "cartesian_positions_angstrom": [[-1.241, 7.787, -16.358], [-4.531, 4.786, -16.07], [-3.54, 8.44, -15.729], [-6.892, 5.506, -15.4], [1.974, 3.369, -15.151], [-2.438, 6.06, -14.92], [-5.06, 6.858, -14.152], [-4.025, 4.753, -13.659], [-1.431, 1.588, -13.602], [-0.413, 5.682, -13.508], [-2.935, 7.776, -13.46], [-7.38, 6.149, -13.275], [-5.862, 8.332, -12.075], [-0.04, 4.213, -11.881], [-1.802, 2.627, -11.736], [-3.999, 9.949, -11.655], [-3.884, 3.821, -11.623], [-2.158, 8.436, -11.525], [-5.855, 7.044, -9.925], [-3.971, 5.495, -9.833], [0.015, 5.512, -9.843], [-1.998, 6.834, -9.772], [1.955, 6.914, -9.72], [-7.815, 5.651, -9.663], [-5.854, 8.328, -7.882], [-1.974, 8.272, -7.832], [-1.981, 2.809, -7.829], [0.01, 4.159, -7.861], [-3.96, 4.157, -7.839], [-3.892, 9.708, -7.801], [-3.94, 5.544, -5.88], [-7.835, 5.556, -5.864], [0.006, 5.534, -5.888], [-1.962, 6.91, -5.868], [-5.88, 6.953, -5.899], [1.957, 6.94, -5.885], [-1.96, 8.317, -3.921], [-5.881, 8.317, -3.921], [-1.96, 2.772, -3.921], [-3.921, 4.158, -3.921], [-3.921, 9.703, -3.921], [0.0, 4.158, -3.921], [-3.921, 5.545, -1.96], [0.0, 0.0, -1.96], [0.0, 5.545, -1.96], [-1.96, 6.931, -1.96], [-5.881, 6.931, -1.96], [1.96, 6.931, -1.96], [-1.96, 8.317, 0.0], [-5.881, 8.317, 0.0], [-1.96, 2.772, 0.0], [-3.921, 4.158, 0.0], [-3.921, 9.703, 0.0], [0.0, 4.158, 0.0], [-3.921, 5.545, 1.96], [-7.841, 5.545, 1.96], [0.0, 5.545, 1.96], [-1.96, 6.931, 1.96], [-5.881, 6.931, 1.96], [1.96, 6.931, 1.96], [-1.96, 8.317, 3.921], [1.96, 2.772, 3.921], [-1.96, 2.772, 3.921], [-3.921, 4.158, 3.921], [-3.921, 9.703, 3.921], [0.0, 4.158, 3.921], [-3.933, 5.544, 5.873], [-7.823, 5.553, 5.883], [-0.012, 5.525, 5.895], [-1.965, 6.922, 5.88], [-5.871, 6.956, 5.895], [1.952, 6.912, 5.853], [-3.952, 4.154, 7.828], [-1.986, 2.769, 7.777], [-3.882, 9.72, 7.85], [-0.02, 4.151, 7.876], [-5.861, 8.366, 7.848], [-1.967, 8.276, 7.862], [1.893, 6.808, 9.622], [-7.779, 5.667, 9.742], [-3.951, 5.544, 9.784], [-1.966, 6.842, 9.806], [-5.832, 7.081, 9.859], [-0.039, 5.381, 9.944], [-3.917, 3.838, 11.495], [-2.038, 2.543, 11.495], [-2.055, 8.246, 11.746], [-3.443, 10.201, 11.863], [1.503, 2.561, 12.023], [-0.286, 4.198, 12.145], [2.665, 4.02, 13.125], [-6.408, 6.293, 13.241], [-3.377, 4.217, 13.623], [-2.378, 7.406, 13.684], [-1.397, 5.318, 14.441], [-3.972, 5.98, 15.016], [-0.571, 3.196, 15.391], [0.371, 6.653, 15.592], [-2.887, 3.585, 15.9], [-1.904, 7.392, 16.154], [-5.189, 4.39, 16.381], [-4.272, 7.823, 16.543], [-0.829, 5.032, 16.971], [-3.359, 5.675, 17.517], [0.429, 1.055, 17.878], [-2.336, 3.514, 18.207], [1.29, 4.561, 18.203], [-1.434, 6.903, 18.422], [-5.575, 7.907, 18.757], [-0.145, 2.947, 19.366], [-4.636, 5.808, 19.712], [-3.774, 9.197, 19.859], [-7.004, 6.042, 20.158], [1.965, 4.53, 20.557], [-1.327, 1.337, 20.84], [-0.432, 4.734, 20.982], [-4.986, 7.601, 21.33], [0.43, 2.621, 21.972], [-3.673, 3.699, 22.275], [-6.386, 5.975, 22.53], [-2.816, 6.989, 22.562], [2.286, 3.93, 22.837], [-1.744, 4.887, 23.102], [-4.288, 5.481, 23.87], [-0.937, 2.734, 24.012]]}}, {"contact_face": "(01-12)", "contact_strains_percent": [5.0, 3.8], "area_angstrom2": 65.2, "formula": "Ge42Mo18S29Si40", "electron_barrier_eV": 0.76, "hole_barrier_eV": 0.28, "interface_energy_J_per_m2": 0.68, "rough_electron_barriers_at_the_semiconductors_upper_and_lower_faces_from_the_field_in_its_middle_eV": [0.64, 0.88], "k_mesh": [4, 4, 1], "largest_force_eV_per_angstrom": 0.097, "relaxation_settled": true, "thickest_mixed_layer_angstrom": 0.0, "contact_atoms": 47, "contact_atoms_over_3.6_angstrom_from_the_semiconductors": 35, "structure_from_the_learned_potential": {"lattice_angstrom": [[-3.921, 5.545, 0.0], [-7.841, -5.545, 0.0], [1.589, 2.66, 41.904]], "species": ["S", "Mo", "Mo", "S", "S", "Mo", "Mo", "S", "S", "S", "S", "S", "Ge", "Si", "Ge", "Si", "Ge", "Si", "Ge", "Si", "Ge", "Si", "Ge", "Ge", "Si", "Ge", "Si", "Si", "Ge", "Si", "Si", "Ge", "Si", "Ge", "Ge", "Si", "Si", "Si", "Ge", "Ge", "Ge", "Si", "Si", "Si", "Ge", "Ge", "Ge", "Si", "Si", "Si", "Ge", "Ge", "Ge", "Si", "Si", "Si", "Ge", "Ge", "Ge", "Si", "Si", "Si", "Ge", "Ge", "Ge", "Si", "Si", "Si", "Ge", "Ge", "Ge", "Si", "Si", "Si", "Ge", "Ge", "Ge", "Ge", "Ge", "Si", "Ge", "Si", "Si", "Si", "Si", "Ge", "Ge", "Si", "Ge", "Ge", "Ge", "Ge", "Si", "Si", "S", "S", "S", "S", "Mo", "S", "Mo", "S", "Mo", "Mo", "S", "S", "Mo", "Mo", "S", "S", "S", "S", "Mo", "Mo", "S", "S", "Mo", "Mo", "S", "S", "Mo", "Mo", "S", "S", "S", "S", "Mo", "Mo", "S"], "cartesian_positions_angstrom": [[-9.6, 1.036, -18.184], [-7.749, -2.973, -17.951], [-3.217, 4.567, -17.696], [-1.309, 0.592, -17.495], [-4.186, 2.395, -17.222], [-8.622, -0.58, -16.672], [-1.957, 2.605, -16.272], [-7.47, -2.528, -15.545], [-10.674, -0.895, -15.335], [-8.212, 1.394, -14.978], [-5.306, -0.119, -14.809], [-6.038, 3.953, -14.763], [-6.363, -3.872, -13.884], [-4.425, 5.21, -13.887], [-2.016, 1.573, -13.872], [-3.487, -0.296, -13.718], [-6.795, 0.697, -13.314], [-9.718, -2.668, -11.873], [-3.977, 4.03, -11.84], [-5.888, -2.652, -11.796], [-7.76, -1.178, -11.801], [-5.952, 2.552, -11.786], [-3.85, -1.443, -11.668], [-9.839, 1.402, -9.877], [-3.946, 5.502, -9.9], [-1.916, 1.445, -9.88], [-3.866, 0.006, -9.782], [-7.858, 0.034, -9.76], [-5.858, 1.343, -9.736], [-5.89, -2.769, -7.883], [-1.957, 2.767, -7.866], [-3.911, 4.173, -7.875], [-5.859, 2.773, -7.825], [-7.852, -1.384, -7.829], [-3.899, -1.395, -7.835], [-3.919, -0.007, -5.878], [0.007, 0.002, -5.896], [-7.843, 0.008, -5.876], [-9.8, 1.4, -5.9], [-5.872, 1.383, -5.872], [-1.96, 1.385, -5.894], [-1.96, 2.772, -3.921], [-5.881, -2.772, -3.921], [-5.881, 2.772, -3.921], [-3.921, -1.386, -3.921], [-3.921, 4.158, -3.921], [-7.841, -1.386, -3.921], [-7.841, 0.0, -1.96], [-3.921, 0.0, -1.96], [0.0, 0.0, -1.96], [-1.96, 1.386, -1.96], [-9.802, 1.386, -1.96], [-5.881, 1.386, -1.96], [-5.881, 2.772, 0.0], [-1.96, 2.772, 0.0], [-5.881, -2.772, 0.0], [-7.841, -1.386, 0.0], [-3.921, -1.386, 0.0], [-3.921, 4.158, 0.0], [0.0, 0.0, 1.96], [-7.841, 0.0, 1.96], [-3.921, 0.0, 1.96], [-5.881, 1.386, 1.96], [-1.96, 1.386, 1.96], [-9.802, 1.386, 1.96], [-5.881, -2.772, 3.921], [-5.881, 2.772, 3.921], [-1.96, 2.772, 3.921], [-3.921, 4.158, 3.921], [-7.841, -1.386, 3.921], [-3.921, -1.386, 3.921], [-3.925, 0.002, 5.888], [-0.025, -0.001, 5.898], [-7.828, 0.001, 5.857], [-9.803, 1.35, 5.842], [-5.87, 1.415, 5.939], [-1.981, 1.4, 5.896], [-7.833, -1.442, 7.76], [-3.929, -1.389, 7.841], [-5.861, -2.816, 7.779], [-3.933, 4.217, 7.916], [-2.014, 2.775, 7.878], [-5.871, 2.771, 7.976], [-7.811, -0.034, 9.673], [-7.836, -5.372, 9.844], [-9.659, 1.471, 9.811], [-2.108, 1.364, 9.839], [-4.042, -0.222, 9.941], [-5.86, 1.363, 9.978], [-7.41, -1.656, 11.38], [-4.942, -2.218, 11.42], [-4.54, 4.618, 11.91], [-9.368, -3.095, 11.924], [-6.064, 2.712, 12.127], [-7.449, -0.029, 12.972], [-2.725, 3.813, 13.149], [-1.51, 0.721, 13.21], [-6.419, -3.702, 13.409], [-7.99, 2.256, 13.681], [-5.532, 2.247, 14.3], [-9.251, 0.028, 14.544], [-4.497, -1.196, 14.881], [-6.662, 0.26, 15.187], [-5.936, -3.049, 15.676], [-8.06, -1.632, 15.949], [-10.975, 0.388, 16.17], [-7.315, 2.679, 16.279], [-8.634, 0.496, 17.071], [-3.127, 2.473, 17.225], [-6.249, 0.754, 17.497], [-2.132, -1.143, 17.622], [-5.149, -2.822, 17.956], [-3.678, 4.641, 18.191], [-5.002, 2.481, 18.797], [-9.221, -0.773, 19.13], [-8.228, -4.334, 19.288], [-2.445, 2.621, 19.538], [-1.855, -0.605, 20.001], [-3.915, 0.836, 20.296], [-6.786, 2.79, 20.42], [-11.028, -0.434, 20.754], [-4.537, 2.965, 21.433], [-6.693, -0.526, 21.6], [-2.154, 3.164, 21.878], [-5.768, -4.185, 21.855], [-1.148, -0.362, 22.293], [-7.336, 1.629, 22.544], [-8.686, -0.608, 23.031], [-5.152, 1.894, 23.676]]}, "structure_relaxed_in_r2scan": {"lattice_angstrom": [[-3.921, 5.545, 0.0], [-7.841, -5.545, 0.0], [1.507, 2.74, 41.938]], "species": ["S", "Mo", "Mo", "S", "S", "Mo", "Mo", "S", "S", "S", "S", "S", "Ge", "Si", "Ge", "Si", "Ge", "Si", "Ge", "Si", "Ge", "Si", "Ge", "Ge", "Si", "Ge", "Si", "Si", "Ge", "Si", "Si", "Ge", "Si", "Ge", "Ge", "Si", "Si", "Si", "Ge", "Ge", "Ge", "Si", "Si", "Si", "Ge", "Ge", "Ge", "Si", "Si", "Si", "Ge", "Ge", "Ge", "Si", "Si", "Si", "Ge", "Ge", "Ge", "Si", "Si", "Si", "Ge", "Ge", "Ge", "Si", "Si", "Si", "Ge", "Ge", "Ge", "Si", "Si", "Si", "Ge", "Ge", "Ge", "Ge", "Ge", "Si", "Ge", "Si", "Si", "Si", "Si", "Ge", "Ge", "Si", "Ge", "Ge", "Ge", "Ge", "Si", "Si", "S", "S", "S", "S", "Mo", "S", "Mo", "S", "Mo", "Mo", "S", "S", "Mo", "Mo", "S", "S", "S", "S", "Mo", "Mo", "S", "S", "Mo", "Mo", "S", "S", "Mo", "Mo", "S", "S", "S", "S", "Mo", "Mo", "S"], "cartesian_positions_angstrom": [[-9.618, 1.018, -18.15], [-7.691, -2.93, -17.871], [-3.246, 4.6, -17.623], [-1.269, 0.618, -17.397], [-4.212, 2.434, -17.161], [-8.606, -0.586, -16.649], [-1.963, 2.616, -16.199], [-7.453, -2.553, -15.492], [-10.71, -0.918, -15.287], [-8.188, 1.408, -14.962], [-5.305, -0.096, -14.804], [-6.06, 3.933, -14.762], [-6.323, -3.95, -13.844], [-4.476, 5.195, -13.851], [-2.022, 1.545, -13.81], [-3.501, -0.322, -13.71], [-6.782, 0.704, -13.292], [-9.718, -2.661, -11.854], [-3.983, 4.028, -11.813], [-5.9, -2.683, -11.77], [-7.762, -1.177, -11.786], [-5.959, 2.556, -11.755], [-3.873, -1.447, -11.651], [-9.848, 1.378, -9.85], [-3.962, 5.5, -9.865], [-1.924, 1.452, -9.866], [-3.876, 0.019, -9.767], [-7.859, 0.023, -9.735], [-5.873, 1.346, -9.714], [-5.897, -2.769, -7.876], [-1.963, 2.767, -7.852], [-3.918, 4.17, -7.856], [-5.864, 2.775, -7.81], [-7.863, -1.389, -7.816], [-3.906, -1.39, -7.834], [-3.922, -0.011, -5.874], [0.005, 0.004, -5.887], [-7.844, 0.005, -5.871], [-9.802, 1.402, -5.896], [-5.877, 1.382, -5.867], [-1.966, 1.383, -5.887], [-1.96, 2.772, -3.921], [-5.881, -2.772, -3.921], [-5.881, 2.772, -3.921], [-3.921, -1.386, -3.921], [-3.921, 4.158, -3.921], [-7.841, -1.386, -3.921], [-7.841, 0.0, -1.96], [-3.921, 0.0, -1.96], [0.0, 0.0, -1.96], [-1.96, 1.386, -1.96], [-9.802, 1.386, -1.96], [-5.881, 1.386, -1.96], [-5.881, 2.772, 0.0], [-1.96, 2.772, 0.0], [-5.881, -2.772, 0.0], [-7.841, -1.386, 0.0], [-3.921, -1.386, 0.0], [-3.921, 4.158, 0.0], [0.0, 0.0, 1.96], [-7.841, 0.0, 1.96], [-3.921, 0.0, 1.96], [-5.881, 1.386, 1.96], [-1.96, 1.386, 1.96], [-9.802, 1.386, 1.96], [-5.881, -2.772, 3.921], [-5.881, 2.772, 3.921], [-1.96, 2.772, 3.921], [-3.921, 4.158, 3.921], [-7.841, -1.386, 3.921], [-3.921, -1.386, 3.921], [-3.921, 0.007, 5.874], [-0.013, 0.002, 5.892], [-7.828, -0.008, 5.855], [-9.798, 1.352, 5.838], [-5.874, 1.413, 5.931], [-1.975, 1.4, 5.891], [-7.818, -1.446, 7.759], [-3.935, -1.375, 7.822], [-5.847, -2.828, 7.772], [-3.915, 4.221, 7.906], [-1.998, 2.773, 7.869], [-5.866, 2.802, 7.943], [-7.784, -0.045, 9.664], [-7.815, -5.388, 9.849], [-9.635, 1.458, 9.806], [-2.091, 1.359, 9.845], [-4.047, -0.205, 9.916], [-5.861, 1.388, 9.936], [-7.407, -1.649, 11.395], [-4.941, -2.197, 11.346], [-4.499, 4.608, 11.927], [-9.36, -3.1, 11.935], [-6.052, 2.706, 12.07], [-7.387, -0.015, 12.976], [-2.708, 3.79, 13.196], [-1.486, 0.713, 13.223], [-6.381, -3.728, 13.395], [-7.961, 2.275, 13.636], [-5.565, 2.234, 14.307], [-9.187, 0.023, 14.563], [-4.554, -1.239, 14.858], [-6.648, 0.262, 15.21], [-5.886, -3.147, 15.672], [-7.999, -1.667, 15.992], [-10.937, 0.294, 16.228], [-7.326, 2.64, 16.277], [-8.608, 0.428, 17.096], [-3.107, 2.393, 17.36], [-6.248, 0.723, 17.55], [-2.199, -1.158, 17.668], [-5.18, -2.948, 17.975], [-3.696, 4.578, 18.264], [-5.046, 2.515, 18.868], [-9.226, -0.798, 19.233], [-8.238, -4.393, 19.342], [-2.382, 2.584, 19.627], [-1.929, -0.535, 20.056], [-3.933, 0.895, 20.376], [-6.826, 2.833, 20.481], [-11.01, -0.483, 20.833], [-4.542, 3.013, 21.471], [-6.743, -0.448, 21.732], [-2.117, 3.166, 21.99], [-5.857, -4.16, 21.961], [-1.231, -0.33, 22.314], [-7.416, 1.693, 22.672], [-8.737, -0.533, 23.175], [-5.184, 1.984, 23.728]]}}], "notes_on_the_results": {"notes": ["at electron barriers under 0.13 eV the Fermi level is inside r²SCAN's own conduction band, whose electrons may hold the barrier up", "the search could add or remove atoms at the chemical potentials given, as if from a reservoir, and the interface energy includes what that gained; had the two crystals been their only source, with pure elements left over, the same cells would give 1.09 J/m², or less if those elements reacted in turn"]}, "run_times": ["structure search with the learned potential PET-MAD, 2 runs (125 to 129 atoms): 583 to 587 s each on 16 vCPUs (AMD EPYC).", "r²SCAN relaxation in our DFT code, 2 runs (125 to 129 atoms): 312 to 328 s each on 16 vCPUs (AMD EPYC).", "r²SCAN single point in our DFT code (125 atoms): 467 s on 16 vCPUs (AMD EPYC).", "r²SCAN single point in our DFT code (129 atoms): 127 s on 16 vCPUs (AMD EPYC)."]}